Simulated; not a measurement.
{"formula": "Cs3GeF7", "space_group": "P4/mbm", "property": "elastic stiffness", "method": {"name": "r²SCAN, from the stresses under strains of about 1% with the atoms relaxed, at 0 K", "program": "dft", "known_error": "In our tests of r²SCAN on semiconductors and insulators without moments, the bulk modulus was typically 6% from the measured one (167 crystals), and the shear modulus 4%, mostly too high (57)."}, "notes": ["The constants are the independent ones, in Voigt's notation, with x along a and y in the plane of a and b.", "The first three moduli are a polycrystal's, as Hill's means of Reuss's and Voigt's bounds, and they give the sound speeds and the Debye temperature. The hydrostatic bulk modulus is a single crystal's, in the limit of zero pressure. The minimum conductivity is Cahill's estimate of what vibrations alone would carry in the same solid fully disordered, at high temperature, and isn't the crystal's.", "An elastically stable crystal can still have unstable vibrations.", "The remaining notes are on the crystal's structure and ground state.", "The gap of a halide in r²SCAN is typically 25 to 35% too narrow, by our tests."], "caution": "Some of these results are doubtful; see the notes after them.", "structure": {"cell": {"a": 8.349, "c": 6.26}, "sites": [["Cs", "2a", 0, 0, 0], ["Cs", "4h", 0.1924, 0.6924, 0.5], ["Ge", "2d", 0, 0.5, 0], ["F", "2b", 0, 0, 0.5], ["F", "4g", 0.1527, 0.6527, 0], ["F", "8k", 0.3924, 0.8924, 0.2054]], "relaxed_in": "r²SCAN", "starting_structure": "a measured one from the Crystallography Open Database"}, "values": {"bulk_modulus_GPa": 26.4, "shear_modulus_GPa": 11.1, "young_modulus_GPa": 29.1, "poisson_ratio": 0.32, "elastically_stable": true, "elastic_constants_GPa": {"C11": 30.9, "C12": 23.2, "C13": 20.8, "C33": 50.5, "C44": 16.5, "C66": 14.9}, "density_g_per_cm3": 4.6, "hydrostatic_bulk_modulus_GPa": 26.0, "bulk_modulus_bounds_GPa": [26.0, 26.9], "shear_modulus_bounds_GPa": [9.4, 12.7], "universal_anisotropy_index": 1.8, "bulk_over_shear_modulus": 2.39, "young_moduli_along_x_y_z_GPa": [12.7, 12.7, 34.5], "linear_compressibilities_along_x_y_z_per_TPa": [15.9, 15.9, 6.7], "longitudinal_sound_speed_km_per_s": 2.99, "transverse_sound_speed_km_per_s": 1.55, "mean_sound_speed_km_per_s": 1.74, "debye_temperature_K": 191, "minimum_lattice_thermal_conductivity_W_per_m_K": 0.46}, "ground_state": {"method": "r²SCAN", "program": "dft", "energy_above_hull_meV_per_atom": 0, "magnetic_order": "none"}, "notes_on_the_results": {"notes": ["The crystal is so anisotropic that its polycrystal's shear modulus, and what follows from that, is only a rough guide."]}, "run_times": {"this_property": ["r²SCAN relaxation in a fixed cell for the elastic constants, 5 runs (22 atoms, 54 k-points): from 8 s (1 step) to 23 s (4 steps) on 16 vCPUs (AMD EPYC), summing to 88 s."]}}